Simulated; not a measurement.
{"formula": "Ca2CuSi", "space_group": "R3m", "property": "plasma frequency and Fermi velocity", "method": {"name": "r²SCAN+rVV10", "program": "The DFT code and BoltzTraP2 26.3.1", "known_error": "In our tests on 28 metals, its plasma frequencies missed the measured ones by 13% in the median and were mostly too high, most of all in the magnets Fe and FeSn, at 1.7 and 2.6 times the measured."}, "notes": ["BoltzTraP2 interpolated the bands from 213 irreducible k-points. The sums over the Fermi surface are at 300 K, without spin–orbit coupling. The plasma frequency is Drude's, unscreened. All electrons are taken to have one mean free path λ, which isn't calculated. Correlations that make electrons heavier are left out.", "These are the figures of the magnetic order that is given, and can change much with that order."], "caution": "The crystal's structure or ground state is in some doubt; see the notes after the results.", "values": {"plasma_frequency_eV": 3.51, "rms_fermi_velocity_1e5_m_per_s": 4.15, "resistivity_times_mean_free_path_1e-16_ohm_m2": 19.5, "lowest_plasma_frequency_eV": 2.09, "highest_plasma_frequency_eV": 4.04, "resistivity_times_mean_free_path_along_best_axis_1e-16_ohm_m2": 15.9, "resistivity_times_mean_free_path_along_worst_axis_1e-16_ohm_m2": 36.3, "spin_polarisation_of_current_percent": -12}, "structure": {"cell": {"a": 4.081, "c": 22.419}, "sites": [["Ca", "3a", 0, 0, 0], ["Ca", "3a", 0, 0, 0.173], ["Cu", "3a", 0, 0, 0.4196], ["Si", "3a", 0, 0, 0.7536]], "relaxed_in": "r²SCAN+rVV10", "starting_structure": "a calculated one from the Alexandria database"}, "ground_state": {"method": "r²SCAN+rVV10", "program": "dft", "energy_above_hull_meV_per_atom": 50, "magnetic_order": "ferromagnetic", "kind_of_order_is_decided_in_this_method": false}, "notes_on_the_results": {"notes": ["The plasma frequency is 4.04 eV in the ab plane and 2.09 along c, with a root mean square of 3.51.", "The resistivity times λ is 15.9 × 10⁻¹⁶ Ω m² in the ab plane and 36.3 along c, with a harmonic mean of 19.5.", "The mean plasma frequency is 2.32 eV for the majority spin and 2.63 eV for the minority spin, which add in squares. In these sums the two spins have 0.36 and 0.37 states per eV and atom, with root-mean-square velocities of 3.92 and 4.37 × 10⁵ m/s. With one relaxation time, the current's spin polarisation is 12%, in favour of the minority spin.", "The remaining notes are on the crystal's structure and ground state.", "The magnetic order is undecided, since a rougher run with opposed spins, which are slight within the atomic spheres, ended near or below parallel spins and wasn't followed up. DFT often gives a metal weak moments that the real one lacks, so this one's may not be real."]}, "run_times": {"this_property": ["r²SCAN+rVV10 single point with band energies, 3 runs (4 atoms, 2,048 k-points, spin-polarised): from 28 s (bands at 98 k-points) to 35 s (bands at 213 k-points) on 16 vCPUs (AMD EPYC), summing to 95 s.", "BoltzTraP2, band interpolation and Boltzmann transport, 2 runs (4 atoms, 8 bands): 7 s (98 irreducible k-points) and 9 s (213 irreducible k-points) on 4 vCPUs (AMD EPYC).", "Together these used 26 vCPU-minutes."]}}